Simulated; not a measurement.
{"formula": "Li3CuSe2", "space_group": "Ibam", "property": "spin–orbit splittings at the band edges", "method": {"name": "r²SCAN with spin–orbit coupling", "program": "dft", "known_error": "In our tests on 11 semiconductors with no atom heavier than tellurium, r²SCAN's split-off energies were typically 5% under the measured ones (in Carrier and Wei, arXiv:cond-mat/0403409), while its gaps are usually too narrow, and its spin splittings have had only one test against measurement (Sakano et al., arXiv:1205.3005)."}, "notes": ["The bands, and so the gap, were made self-consistent with spin–orbit coupling, with no atom moved.", "The crystal has an inversion, which with time reversal keeps every level twofold, so no band's spins are split.", "Coordinates of k are in the reciprocal axes of the conventional cell.", "The remaining notes are on the crystal's structure and ground state.", "r²SCAN puts Cu's and Ag's filled d levels too high, so such a compound's gap is typically 0.6 to 1.1 eV too narrow, and can close."], "structure": {"cell": {"a": 5.994, "b": 11.77, "c": 6.314}, "sites": [["Li", "4a", 0, 0, 0.25], ["Li", "8g", 0, 0.2665, 0.25], ["Cu", "4d", 0.5, 0, 0], ["Se", "8j", 0.2266, 0.1333, 0]], "relaxed_in": "r²SCAN", "starting_structure": "a calculated one, made by putting other elements into a structure from the Materials Project or the Crystallography Open Database and relaxing it with the learned potential PET-OMat"}, "values": {"r²SCAN_gap_without_the_coupling_eV": 2.3, "r²SCAN_gap_with_the_coupling_eV": 2.3, "valence_top_at": "zone-boundary point k = (0, 1, 0)", "conduction_bottom_at": "Γ", "valence_spin_splitting_meV": 0, "valence_spin_splitting_coefficient_α_eV_Å": 0, "conduction_spin_splitting_meV": 0, "conduction_spin_splitting_coefficient_α_eV_Å": 0}, "ground_state": {"method": "r²SCAN", "program": "dft", "energy_above_hull_meV_per_atom": 38, "magnetic_order": "none"}, "notes_on_the_results": {"notes": ["Without the coupling, neither edge is a threefold level that lies clear of the other bands, so no split-off energy is given."]}, "run_times": {"this_property": ["r²SCAN+SOC single point with band energies (12 atoms, 48 k-points, with a search for the band edges over many further k-points): 13 s on 16 vCPUs (Intel Xeon)."]}}